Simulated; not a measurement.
{"material": "amorphous As₂₅Se₂₉Te₂₇S₁₉", "family": "selector and phase-change alloys", "design": {"base": "As", "second": "Se", "second_percent": 29, "third": "Te", "third_percent": 27, "fourth": "S", "fourth_percent": 19}, "nominal_atomic_percent": {"As": 25.0, "S": 19.0, "Se": 29.0, "Te": 27.0}, "method": "One cell of this glass, which learned potentials quenched from the melt and DFT then relaxed. One cell's values scatter about the glass's. The melts were cooled under a load, which was chosen to bring six trial glasses near their measured densities. So fast a quench leaves more disorder than a real glass has, and the composition may really crystallise or unmix. VASP then calculated the cells in r²SCAN+rVV10 at one k-point, without spin. A cell counts as relaxed if no force is over 0.15 eV/Å. A learned potential proposes how the ions follow a strain or a field, and directions in which it slides are pinned. That can leave one cell's modulus a fifth too high. The moduli are Voigt's averages, an upper bound. Neighbours are counted within 0.4 Å of the sum of their covalent radii but not across four-membered rings, and their means are over the atoms. The mean bond length averages each kind of bond's median. The formation energy is from the elements' crystals and molecules, whose runs had their own cutoff and k-meshes, with no correction. The electrons' responses are plain r²SCAN's. The spectrum is of independent electrons on a finer mesh, with the empty bands raised by HSE06's shift. Tauc's line is fitted where α is 100,000 to 400,000 per cm. The index is at 1550 nm, from that spectrum alone. The index leaves out the defects' absorption, below the Tauc gap or under 0.25 eV in r²SCAN. A nearly gapless cell's index can be a fifth from the others'.", "check_against_measurements": {"summary": "Against measurements on chalcogenide films and glasses, this method's mean error, and its root-mean-square error in a change, were: density 3% low and 4% (32 cases, and 1 with no value); Young's modulus 14% low and 20% (32 cases); index 7% high and 11% (18 cases); dielectric constant κ 4% high and 24% (8 cases, and 2 with no value); Tauc gap 22% low and 29% (27 cases). Over amorphous materials of all sorts, they were 1% high and 2% for 50 bond lengths, and 1% high and 13% for 53 coordination numbers. Between like materials the Tauc gap did no better than predicting no change. There were too few cases to judge dielectric constant κ. No formation energy or thermal conductivity was compared.", "properties": {"density": {"bar": "met", "least_change_taken_as_resolved": "10%"}, "Young's modulus": {"bar": "missed, with an error in a change of 20%, against a bar of 13% and 44% for predicting no change", "least_change_taken_as_resolved": "22%"}, "refractive index": {"bar": "missed, with an error in a change of 11%, against a bar of 3.5% and 22% for predicting no change", "least_change_taken_as_resolved": "13%"}, "mean bond length": {"bar": "missed, with an error in a change of 2.7% among films, against a bar of 2% and 22% for predicting no change", "least_change_taken_as_resolved": "4%"}, "mean coordination number": {"bar": "missed, with an error in a change of 13% (15% among films), against a bar of 10% and 69% for predicting no change", "least_change_taken_as_resolved": "17%"}}, "failed": {"Tauc gap, between like materials": "an error in a change of 29%, against a bar of 9% and 24% for predicting no change"}}, "atoms_in_the_cell": {"As": 24, "S": 18, "Se": 28, "Te": 26}, "density_g_per_cm3": 4.591, "youngs_modulus_gpa": 20.175, "mean_coordination": 2.333, "mean_bond_length_angstrom": 2.492, "formation_energy_ev_per_atom": 0.017, "refractive_index": 3.554, "tauc_gap_ev": 0.681, "bulk_modulus_gpa": 14.975, "shear_modulus_gpa": 7.909, "hse06_gap_between_levels_at_gamma_ev": 0.55, "failures": ["It gave no response to a field. Its gap in r²SCAN is under 0.25 eV, which is too narrow for a finite field."], "structure_from_the_learned_potential": {"cubic_cell_side_angstrom": 14.116, "positions_angstrom": {"As": [[1.337, 9.496, 4.202], [0.907, 8.393, 8.872], [4.962, 13.677, 9.611], [9.651, 9.906, 0.476], [2.346, 1.875, 11.02], [3.538, 5.528, 8.603], [8.264, 1.209, 6.248], [12.428, 5.766, 2.813], [9.568, 4.297, 10.196], [10.191, 7.154, 7.211], [5.331, 11.571, 2.984], [1.99, 8.771, 0.619], [9.456, 13.226, 13.388], [12.162, 6.985, 9.798], [2.554, 6.23, 3.309], [10.135, 12.749, 7.881], [0.48, 4.002, 5.369], [8.392, 2.095, 12.481], [6.796, 4.993, 12.373], [3.08, 9.905, 10.715], [0.607, 11.828, 6.555], [6.042, 5.31, 5.995], [11.118, 3.095, 4.948], [6.292, 3.572, 7.82]], "S": [[9.076, 5.068, 12.314], [10.035, 9.351, 6.529], [1.585, 2.045, 5.27], [6.544, 2.912, 11.393], [6.228, 5.85, 10.384], [7.706, 14.049, 12.217], [6.102, 1.847, 6.354], [4.169, 3.347, 8.508], [10.898, 5.377, 4.471], [2.889, 9.438, 8.488], [5.447, 13.083, 4.623], [8.335, 11.249, 13.379], [0.873, 7.236, 4.426], [9.938, 2.141, 10.815], [5.568, 11.473, 9.712], [12.439, 6.966, 7.519], [1.243, 1.265, 9.197], [13.732, 9.957, 5.588]], "Se": [[3.646, 8.16, 2.305], [13.576, 3.682, 3.166], [11.378, 5.029, 0.77], [1.575, 5.423, 1.183], [1.192, 4.963, 8.676], [3.83, 13.451, 11.65], [9.824, 7.603, 9.557], [12.134, 1.16, 0.685], [12.766, 3.203, 6.706], [3.718, 5.89, 6.212], [11.997, 10.07, 12.652], [0.289, 9.853, 2.008], [7.663, 10.991, 3.341], [1.504, 8.13, 11.195], [1.619, 12.64, 4.435], [0.773, 0.958, 12.678], [13.173, 13.703, 6.442], [7.667, 9.113, 1.934], [9.363, 7.94, 13.248], [11.932, 4.631, 10.351], [12.145, 13.894, 8.553], [6.221, 8.06, 10.867], [3.562, 10.387, 13.965], [7.038, 6.979, 7.403], [8.369, 0.176, 8.413], [9.379, 3.314, 6.687], [11.064, 12.943, 11.564], [6.61, 8.11, 13.142]], "Te": [[8.937, 7.186, 3.354], [9.745, 11.335, 10.069], [5.534, 13.174, 0.891], [13.231, 2.883, 13.272], [3.518, 2.445, 3.815], [6.226, 2.262, 1.755], [2.802, 12.786, 0.837], [0.071, 11.198, 13.227], [10.249, 13.517, 4.333], [13.933, 14.085, 3.129], [4.078, 11.681, 6.075], [3.969, 5.488, 0.282], [5.737, 9.071, 6.421], [7.599, 4.64, 1.766], [8.397, 0.378, 2.448], [2.829, 13.858, 7.908], [10.851, 9.029, 4.287], [2.136, 1.661, 1.446], [7.139, 10.888, 7.924], [1.472, 4.514, 11.175], [1.187, 11.969, 10.613], [12.123, 7.536, 13.301], [4.052, 2.774, 13.74], [11.995, 12.156, 2.676], [10.025, 2.832, 1.518], [13.418, 10.504, 9.175]]}}, "structure_relaxed_by_dft": {"cubic_cell_side_angstrom": 14.192, "positions_angstrom": {"As": [[1.344, 9.437, 4.435], [0.856, 8.473, 9.167], [4.973, 13.864, 9.743], [9.691, 9.76, 0.469], [2.153, 1.818, 11.223], [3.568, 5.495, 8.88], [8.216, 1.407, 6.088], [12.647, 5.744, 2.979], [10.008, 4.005, 10.232], [10.211, 7.176, 7.314], [5.392, 11.678, 2.694], [2.022, 8.954, 0.875], [9.576, 12.891, 13.27], [12.334, 6.938, 9.795], [2.542, 6.311, 3.376], [10.099, 12.889, 7.633], [0.496, 3.971, 5.565], [8.859, 1.78, 12.381], [7.202, 4.653, 12.341], [3.094, 9.976, 10.932], [0.619, 11.908, 6.717], [6.057, 5.567, 6.342], [11.242, 3.173, 5.11], [6.31, 3.615, 7.987]], "S": [[9.53, 4.745, 12.343], [10.066, 9.378, 6.642], [1.539, 1.981, 5.51], [7.095, 2.618, 11.238], [6.695, 5.632, 10.354], [7.961, 13.884, 12.085], [6.083, 2.101, 6.286], [4.166, 3.319, 8.6], [11.057, 5.456, 4.629], [2.816, 9.513, 8.696], [5.49, 13.338, 4.235], [8.391, 10.947, 13.254], [0.866, 7.219, 4.68], [10.472, 1.825, 10.744], [5.505, 11.642, 9.558], [12.483, 6.981, 7.538], [1.167, 1.229, 9.301], [13.834, 9.997, 5.831]], "Se": [[3.644, 8.384, 2.591], [13.638, 3.578, 3.398], [11.44, 4.968, 1.011], [1.476, 5.715, 1.349], [1.198, 4.985, 8.973], [3.888, 13.529, 11.786], [9.956, 7.432, 9.711], [12.198, 1.109, 0.842], [12.806, 3.29, 6.932], [3.72, 5.961, 6.49], [12.157, 9.997, 12.731], [0.315, 10.015, 2.299], [7.731, 11.053, 3.095], [1.492, 8.266, 11.489], [1.821, 12.596, 4.651], [0.402, 0.934, 12.622], [13.198, 13.68, 6.256], [7.69, 9.038, 1.865], [9.807, 7.723, 13.394], [12.332, 4.578, 10.415], [12.094, 14.066, 8.29], [6.124, 7.725, 11.045], [3.555, 10.516, 14.081], [6.889, 7.354, 7.792], [8.307, 0.211, 8.204], [9.365, 3.42, 6.733], [11.154, 12.559, 11.401], [6.415, 7.449, 13.331]], "Te": [[9.132, 7.269, 3.367], [9.641, 11.372, 9.737], [5.507, 13.203, 0.513], [13.275, 2.944, 13.693], [3.314, 2.44, 3.956], [5.668, 2.496, 1.091], [2.714, 13.075, 0.974], [14.072, 11.413, 13.478], [10.064, 13.819, 3.784], [14.007, 14.103, 2.434], [4.144, 12.138, 5.84], [4.095, 6.293, 0.14], [5.658, 9.163, 6.375], [7.383, 4.588, 1.858], [8.045, 0.513, 2.017], [2.861, 14.115, 8.039], [10.949, 9.049, 4.423], [2.178, 1.723, 1.518], [6.838, 11.371, 7.497], [1.528, 4.532, 11.502], [1.213, 12.039, 10.889], [12.351, 7.507, 13.742], [4.146, 3.867, 13.017], [11.863, 12.198, 2.518], [9.732, 3.084, 1.957], [13.511, 10.691, 9.398]]}}, "run_times": ["melt and quench on a learned NEP in LAMMPS, and an anneal on PET-MAD-S 1.6, 6 runs (96 to 104 atoms): 1,014 to 1,137 s each on 4 vCPUs (AMD EPYC).", "r²SCAN+rVV10 relaxation in VASP, 6 runs (96 to 104 atoms): 887 to 3,538 s each on 16 vCPUs (AMD EPYC, Intel Xeon).", "r²SCAN response to a field in VASP, with no result, 3 runs: 60 to 238 s each on 16 vCPUs (AMD EPYC, Intel Xeon).", "r²SCAN+rVV10 elastic constants in VASP, 6 runs (96 to 104 atoms): 1,110 to 2,147 s each on 16 vCPUs (AMD EPYC, Intel Xeon).", "HSE06 levels in VASP, 4 runs (96 to 104 atoms): 180 to 268 s each on 16 vCPUs (AMD EPYC).", "r²SCAN optical spectrum in VASP, 4 runs (96 to 104 atoms): 564 to 971 s each on 16 vCPUs (AMD EPYC).", "r²SCAN response to a field in VASP (104 atoms): 1,987 s on 16 vCPUs (AMD EPYC).", "r²SCAN+rVV10 force constants in VASP (104 atoms): 831 s on 16 vCPUs (Intel Xeon)."]}